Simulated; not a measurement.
{"film": "amorphous In–Ga–Zn oxide (In:Ga:Zn = 2:1:3)", "defect": "an oxygen vacancy", "method": "Plane-wave PAW DFT in VASP 6.6.1, with the potentials In_d, Ga_d_GW, Zn, O and H, at 450 eV, in a periodic amorphous cell of about 72 metal atoms, made self-consistent at the one k-point (¼, ¼, ¼). Each run begins with a rough one in PBEsol, which in a charged cell gives a BRMIX warning, as it starts from neutral atoms. Every run is a single point at a structure that r²SCAN relaxed in our DFT code, in a cell that a learned potential had quenched. A defect's structure is a minimum from a search about one site. It needn't be the lowest there, nor its charge the stable one. The cell has one defect for about 100 O, and a uniform background cancels any charge. Its O are matched to the perfect film's by the least movement, which also names any vacant site, and a distance from the defect is from the nearest of that site and its H. r²SCAN and LAK are meta-GGAs, and HSE06 is a screened hybrid. A quadrupole coupling, as NMR sees it, is C_Q = eQV_zz/h, where V_zz is the largest principal value in size of the electric field gradient at the nucleus, with the atoms at rest and no spin. η is that tensor's asymmetry, from 0 to 1, and near 1 the sign of C_Q means little. Q is 2.85783 for ²H, −25.58 for ¹⁷O, 772 for ¹¹⁵In, 107 for ⁷¹Ga and 122 for ⁶⁷Zn, in mb (Pyykkö, Mol. Phys. 116, 1328, 2018), the last good to 8%. The cores are frozen, so their polarisation is left out. The atoms described are any H, any hydroxyl's O, the nearest metal to any H on metal and, where electrons are trapped, the nearby metal or pair of metals whose spheres gain most s electrons in r²SCAN. Beside an H, those must also match the metals that hold the electrons in our DFT code. If that leaves no O or no metal, the most changed one is added, which is that within 4 Å whose 1s level the defect moves most, up or down. In, Ga and Zn count as bonded to O within 2.65, 2.35 and 2.5 Å, and to H within 2.45, 2.2 and 2.25, and H to O within 1.3.", "film's_making": "The film is modelled by 7 cubic, periodic and stoichiometric cells of 162 atoms, with no surface and no hydrogen of their own. A learned potential cooled each from a melt, at 10 K/ps from 1,900 to 700 K, at no pressure. 3 more of this film's cells were dropped for beginning to crystallise. r²SCAN relaxed the cells to zero pressure, though a cube keeps a shear stress of about 1 GPa, and aged them: it put a vacancy (neutral, and +2) or a proton at each O, or a hydride beside each metal atom, relaxed, undid that and relaxed again, and kept any form that was over 0.04 eV lower with no O–O or metal–metal bond. A wider search can still find lower ones. A sputtered or ALD film isn't made so, and its structure may differ.", "known_errors": "Against PySCF's r²SCAN with all electrons in 11 small molecules, the gradients at In, Ga and Zn were on average 10 to 12% too small with the usual potentials, and 2 to 4% with semicore ones, which free the next s and p shells. With either they were about 4% too small at O, and 3% too large at H. In four cells of amorphous InGaZnO₄, semicore potentials raised In's by 10%, Ga's by 9% and Zn's by 4%. No value here is corrected for that. In five defects' cells with the usual potentials, a cutoff of 600 eV or four k-points moved an element's in r²SCAN by under 1% on average. No larger cell was tried, and no second code has repeated a film.", "lab_check": "Against seven measured couplings of Zn, Ga and O in crystalline oxides and hydroxides, r²SCAN's median miss was 20%, which misses our bar of 15%, LAK's 20% and HSE06's 18%. r²SCAN's were 20 to 26% too small at three Ga, 43% at the one Zn, and up to 17% too large at three O. With semicore potentials, which we tried afterwards, its median miss was 18%. We found none at In or H, or in a film.", "series": "Quadrupole couplings: oxygen vacancies in amorphous In–Ga–Zn oxide (In:Ga:Zn = 2:1:3)", "cell": {"name": "cell 7, site 115", "atoms_with_no_defect": "In24 Ga12 Zn36 O90", "side_Å": 12.76, "film's_density_g/cm³": 6.06}, "charge": "0", "metals_about_the_vacant_site_in_the_perfect_film": "In2Zn", "atoms_within_4_Å_of_the_defect_or_described_below,_by_their_numbers_in_this_cell,_xyz_in_Å": "the vacant site: 0.00 0.00 0.00; In 1: 1.69 0.11 0.44; In 17: -0.32 1.39 -1.62; Zn 70: 0.28 -1.94 -1.33; O 95: -2.29 0.99 -1.11; O 131: 1.77 -2.18 0.25; In 19: -2.80 0.51 0.89; O 76: 1.73 1.36 -2.16; In 4: -0.14 -0.51 3.06; O 142: -1.04 -1.17 -2.83; O 88: -0.08 3.20 -0.50; O 106: 1.92 -0.25 2.69; O 79: -2.95 -1.53 0.05; O 101: -2.10 -0.28 2.63; O 125: 1.65 -1.48 -2.60; O 110: -0.47 -2.64 2.15; O 112: 2.50 2.07 1.16; Zn 52: -2.80 -0.93 -1.89; O 118: -2.17 2.39 1.55; O 89: -0.69 -3.46 -0.81; O 82: 3.56 -0.13 -0.64; Ga 30: 1.25 3.32 0.78; Zn 49: -1.84 -3.07 0.66; Ga 32: 1.12 -3.36 1.52; Zn 67: 3.00 -0.08 -2.56", "about_this_form": ["In r²SCAN this form's highest filled level lies 0.3 to 0.7 eV under the conduction edge. "], "nuclei": [{"nucleus": "¹⁷O of atom 95", "is": "the most changed O within 4 Å", "neighbours_(and_how_many_O_each_metal_has)": "Zn at 2.04 Å (5 O), In at 2.07 Å (4 O), In at 2.12 Å (5 O), Zn at 2.14 Å (5 O)", "from_the_defect_Å": 2.73, "in_the_perfect_film": "Zn at 2.00 Å (4 O), In at 2.09 Å (5 O), In at 2.10 Å (5 O), Zn at 2.14 Å (5 O)", "moved_from_there_Å": 0.15, "in_the_perfect_film_in_r²SCAN": {"C_Q_MHz": 2.92, "η": 0.97}, "C_Q_MHz": {"r²SCAN": 3.48, "LAK": -3.31, "HSE06": -3.67}, "η": {"r²SCAN": 1.0, "LAK": 0.99, "HSE06": 0.96}}, {"nucleus": "¹¹⁵In of atom 1", "is": "a metal with a share of the trapped electrons", "neighbours": "O at 2.18, 2.24, 2.30 and 2.30 Å; nearest metal Zn at 3.05 Å", "from_the_defect_Å": 1.75, "in_the_perfect_film": "O at 2.09, 2.11, 2.14, 2.17 and 2.19 Å; nearest metal Zn at 3.07 Å", "moved_from_there_Å": 0.36, "s_electrons_gained_in_r²SCAN": 0.15, "in_the_perfect_film_in_r²SCAN": {"C_Q_MHz": 147, "η": 0.66}, "C_Q_MHz": {"r²SCAN": -185, "LAK": -203, "HSE06": -200}, "η": {"r²SCAN": 0.56, "LAK": 0.48, "HSE06": 0.53}}], "other_atoms_within_4_Å": {"columns": "the atom (and its neighbours), its distance from the defect in Å, C_Q in MHz in the perfect film in r²SCAN, the same here in r²SCAN, LAK and HSE06, and η here in r²SCAN", "rows": ["In 17 (4 O, was 5 O) 2.16 251 -248 -244 -265 0.58", "Zn 70 (4 O, was 5 O) 2.37 -19.6 37.7 37.8 37.6 0.91", "O 131 (In2GaZn) 2.82 -3.83 2.85 -2.65 3.00 0.93", "In 19 (5 O) 2.99 396 286 283 301 0.33", "O 76 (In2Zn) 3.08 3.61 3.76 3.37 3.97 0.70", "In 4 (5 O) 3.11 -302 -289 -287 -309 0.35", "O 142 (Zn4) 3.24 3.46 2.91 2.74 3.04 0.55", "O 88 (InGaZn2) 3.24 -2.35 -2.05 -2.02 -2.14 0.96", "O 106 (In3Zn) 3.32 3.27 -3.08 -2.88 -3.30 0.73", "O 79 (InZn3) 3.32 -1.68 -1.75 -1.65 -1.82 0.44", "O 101 (In2Zn) 3.38 5.27 5.46 5.07 5.70 0.68", "O 125 (Zn4) 3.41 -1.61 -2.10 -2.05 -2.14 0.71", "O 110 (InGaZn2) 3.43 1.83 1.77 1.71 1.84 0.40", "O 112 (InGaZn2) 3.45 3.30 2.46 2.30 2.52 0.71", "Zn 52 (5 O) 3.51 7.7 7.2 7.3 7.4 0.33", "O 118 (In2Zn) 3.58 4.35 4.42 4.06 4.66 0.63", "O 89 (Zn3) 3.62 4.46 5.00 4.72 5.17 0.51", "O 82 (In2Zn2) 3.62 2.94 2.95 2.84 3.11 0.46", "Ga 30 (4 O) 3.63 -15.5 -15.3 -15.3 -16.1 0.90", "Zn 49 (4 O) 3.64 -13.6 12.6 12.8 13.2 0.86", "Ga 32 (4 O) 3.85 14.1 11.6 11.8 12.1 0.73", "Zn 67 (4 O) 3.94 -11.9 -13.6 -13.8 -14.1 0.52"]}, "run_times": ["r²SCAN ground state, with core levels and field gradients, in VASP, 2 runs (161 to 162 atoms): 465 to 814 s each on 16 vCPUs (AMD EPYC, Intel Xeon).", "LAK ground state, with core levels and field gradients, in VASP (161 atoms): 700 s on 16 vCPUs (Intel Xeon).", "HSE06 ground state, with core levels and field gradients, in VASP (161 atoms): 2,923 s on 16 vCPUs (AMD EPYC)."]}